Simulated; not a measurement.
{"formula": "HfCuSi2", "space_group": "P4/nmm", "property": "surface energy and work function", "of": {"face": "(1 0 0)", "termination": "HfCuSi2, with HfCuSi2 at 1.83 Å beneath it as cut"}, "method": {"name": "r²SCAN on a slab", "program": "dft", "known_error": "In our r²SCAN tests, work functions were 0.2 eV too low on average and up to 0.7 (37 faces of 16 crystals), and five elements' mean surface energies within 21% of measurement; compounds' are untested."}, "notes": ["The surface stress is rough: in our test on one face of a metal, it went from 0.8 to 1.9 N/m with the mesh and the thickness.", "The slab is bare and stoichiometric. A learned potential (PET-OMat) chose its cut and starting positions, from which r²SCAN relaxed it. A reconstruction may have been missed, and no other thickness was tried.", "The values leave out spin–orbit coupling."], "values": {"surface_energy_J_per_m2": 2.09, "work_function_eV": 4.48, "tensile_surface_stress_averaged_over_directions_N_per_m": 1.0, "outer_atoms_move_out_from_slab_middle_A": {"Hf": -0.11, "Cu": -0.04, "Si": {"least": -0.13, "greatest": 0.09}}}, "structure": {"origin_choice": 2, "cell": {"a": 3.661, "c": 8.991}, "sites": [["Hf", "2c", 0.25, 0.25, 0.2662], ["Cu", "2a", 0.75, 0.25, 0], ["Si", "2b", 0.75, 0.25, 0.5], ["Si", "2c", 0.25, 0.25, 0.8299]], "relaxed_in": "r²SCAN", "starting_structure": "a calculated one from the Materials Project", "slab": {"atoms": 24, "thickness_A": 11.0, "surface_cell": {"a": 3.66, "b": 8.99, "gamma": 90.0}}}, "ground_state": {"method": "r²SCAN", "program": "dft", "energy_above_hull_meV_per_atom": 8, "magnetic_order": "none"}, "notes_on_the_results": {"notes": ["The cut breaks 18.2 Hf–Si (2.73 to 2.79 Å), 6.1 Cu–Cu (2.59 Å), 6.1 Cu–Si (2.39 Å), 6.1 Hf–Cu (3.01 Å) and 6.1 Si–Si (2.59 Å) bonds per nm², for the two new faces together."]}, "run_times": {"this_property": ["The learned potential PET-OMat, first guess at the structure, which DFT may not use (8 atoms): 11 s on 4 vCPUs (AMD EPYC).", "The learned potential PET-OMat, screening and relaxations of candidate slabs, 4 runs (at most 112 atoms): from 24 s (1 face) to 2.5 min (12 faces) on 16 vCPUs, summing to 4.2 min.", "r²SCAN relaxation in a fixed cell (32 atoms, 40 k-points, cell with vacuum, 5 steps): 4 s on one H100 GPU.", "r²SCAN relaxation in a fixed cell, 2 runs (cell with vacuum): 16 s (16 atoms, 100 k-points, 4 steps) and 25 s (24 atoms, 50 k-points, 6 steps) on 16 vCPUs (AMD EPYC).", "r²SCAN single point, 5 runs: from 28 s (8 atoms, 1,800 k-points) to 2.8 min (32 atoms, 75 k-points, cell with vacuum) on 4 vCPUs, summing to 5.5 min.", "r²SCAN single point (24 atoms, 105 k-points, cell with vacuum): 35 s on 16 vCPUs (AMD EPYC).", "Together these used 1.8 vCPU-hours and 4 s of an H100.", "These runs were for 3 cuts of its faces together."]}}